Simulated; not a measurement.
{"formula": "Sc2PtGa2", "space_group": "P4/mbm", "property": "plasma frequency and Fermi velocity", "method": {"name": "r²SCAN", "program": "The DFT code and BoltzTraP2 26.3.1", "known_error": "In our tests on 28 metals, its plasma frequencies missed the measured ones by 13% in the median and were mostly too high, most of all in the magnets Fe and FeSn, at 1.7 and 2.6 times the measured."}, "notes": ["BoltzTraP2 interpolated the bands from 308 irreducible k-points. The sums over the Fermi surface are at 300 K, without spin–orbit coupling. The plasma frequency is Drude's, unscreened. All electrons are taken to have one mean free path λ, which isn't calculated. Correlations that make electrons heavier are left out."], "structure": {"cell": {"a": 6.626, "c": 4.049}, "sites": [["Sc", "4g", 0.1712, 0.6712, 0], ["Pt", "2b", 0, 0, 0.5], ["Ga", "4h", 0.3673, 0.8673, 0.5]], "relaxed_in": "r²SCAN", "starting_structure": "a calculated one from the Open Quantum Materials Database"}, "values": {"plasma_frequency_eV": 3.52, "rms_fermi_velocity_1e5_m_per_s": 3.91, "resistivity_times_mean_free_path_1e-16_ohm_m2": 16.1, "lowest_plasma_frequency_eV": 2.4, "highest_plasma_frequency_eV": 5.07, "resistivity_times_mean_free_path_along_best_axis_1e-16_ohm_m2": 8.03, "resistivity_times_mean_free_path_along_worst_axis_1e-16_ohm_m2": 32.2}, "ground_state": {"method": "r²SCAN", "program": "dft", "energy_above_hull_meV_per_atom": 40, "magnetic_order": "none"}, "notes_on_the_results": {"notes": ["The plasma frequency is 2.40 eV in the ab plane and 5.07 along c, with a root mean square of 3.52. On their own k-mesh, these sums have 0.55 states per eV and atom at the Fermi level.", "The resistivity times λ is 32.2 × 10⁻¹⁶ Ω m² in the ab plane and 8.03 along c, with a harmonic mean of 16.1."]}, "run_times": {"this_property": ["r²SCAN single point with band energies (10 atoms, 250 k-points, bands at 54 k-points): 16 s on 4 vCPUs (AMD EPYC).", "r²SCAN single point with band energies, 4 runs (10 atoms, 250 k-points): from 10 s (bands at 120 k-points) to 15 s (bands at 320 k-points) on 16 vCPUs (AMD EPYC), summing to 49 s.", "BoltzTraP2, band interpolation and Boltzmann transport, 3 runs (10 atoms): from 2 s (9 bands, 54 irreducible k-points) to 4 s (10 bands, 308 irreducible k-points) on 4 vCPUs (AMD EPYC), summing to 9 s.", "Together these used 15 vCPU-minutes."]}}